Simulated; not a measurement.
{"formula": "Y3ZnN", "space_group": "Cmcm", "property": "plasma frequency and Fermi velocity", "method": {"name": "r²SCAN", "program": "The DFT code and BoltzTraP2 26.3.1", "known_error": "In our tests on 28 metals, its plasma frequencies missed the measured ones by 13% in the median and were mostly too high, most of all in the magnets Fe and FeSn, at 1.7 and 2.6 times the measured."}, "notes": ["BoltzTraP2 interpolated the bands from 171 irreducible k-points. The sums over the Fermi surface are at 300 K, without spin–orbit coupling. The plasma frequency is Drude's, unscreened. All electrons are taken to have one mean free path λ, which isn't calculated. Correlations that make electrons heavier are left out.", "These are the figures of the magnetic order that is given, and can change much with that order.", "The remaining notes are on the crystal's structure and ground state.", "r²SCAN can give a metal moments that are too large, or that the real one lacks, and can choose the wrong order."], "caution": "The crystal's structure or ground state is in some doubt; see the notes after the results.", "structure": {"cell": {"a": 3.582, "b": 12.548, "c": 9.542}, "sites": [["Y", "4c", 0, 0.0582, 0.25], ["Y", "8f", 0, 0.3759, 0.0556], ["Zn", "4c", 0, 0.7459, 0.25], ["N", "4a", 0, 0, 0]], "relaxed_in": "r²SCAN", "starting_structure": "a calculated one from the Alexandria database"}, "values": {"plasma_frequency_eV": 2.37, "rms_fermi_velocity_1e5_m_per_s": 3.2, "resistivity_times_mean_free_path_1e-16_ohm_m2": 31.4, "lowest_plasma_frequency_eV": 1.41, "highest_plasma_frequency_eV": 3.46, "resistivity_times_mean_free_path_along_best_axis_1e-16_ohm_m2": 16.7, "resistivity_times_mean_free_path_along_worst_axis_1e-16_ohm_m2": 66.1, "spin_polarisation_of_current_percent": 3}, "ground_state": {"method": "r²SCAN", "program": "dft", "energy_above_hull_meV_per_atom": 71, "magnetic_order": "ferromagnetic", "kind_of_order_is_decided_in_this_method": false}, "notes_on_the_results": {"notes": ["The plasma frequency is 3.46 eV along a, 1.69 along c and 1.41 along b, with a root mean square of 2.37.", "The resistivity times λ is 16.7 × 10⁻¹⁶ Ω m² along a, 49.1 along c and 66.1 along b, with a harmonic mean of 31.4.", "The mean plasma frequency is 1.70 eV for the majority spin and 1.65 eV for the minority spin, which add in squares. In these sums the two spins have 0.18 and 0.27 states per eV and atom, with root-mean-square velocities of 3.65 and 2.87 × 10⁵ m/s. With one relaxation time, the current's spin polarisation is 3%, in favour of the majority spin.", "The remaining notes are on the crystal's structure and ground state.", "The crystal lies 71 meV per atom above another structure of this formula, one from Alexandria in space group Pnma."]}, "run_times": {"this_property": ["r²SCAN single point with band energies, 3 runs (10 atoms, 432 k-points, spin-polarised): from 23 s (bands at 88 k-points) to 38 s (bands at 320 k-points) on 16 vCPUs (AMD EPYC), summing to 85 s.", "BoltzTraP2, band interpolation and Boltzmann transport, 2 runs (10 atoms, 13 bands): 5 s (88 irreducible k-points) and 6 s (171 irreducible k-points) on 4 vCPUs (AMD EPYC).", "Together these used 23 vCPU-minutes."]}}